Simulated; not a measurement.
{"formula": "C12H18BrNO3", "space_group": "P2_1", "property": "orbital make-up of the electronic states", "method": {"name": "r²SCAN+rVV10, with Löwdin's projections of the states", "program": "our DFT code", "known_error": "In our tests on 61 crystals, our DFT code and VASP agreed within 0.05 eV on a centre and 1 point on a share nine times in ten, but another choice of orbitals often changes a share by 10 to 60% of itself, and typically moves a centre by 0.1 eV, or by 0.3 for an early metal's d and 0.7 for a metal's p."}, "notes": ["Our DFT code projects the states on free atoms' orbitals, made orthogonal by Löwdin's method, and our own script averages over energy, so counts and shares are approximate.", "A shell's centre is the mean energy of the middle 80% of its filled states, over all its element's atoms, and its marks are the means around their 10% and 90% points. Its count includes its share of the bonds, so a formally empty shell has one too.", "Energies are from the valence-band top, and states are counted down to −12 eV. A shell may have gaps between its marks, so its centre is a mean and needn't be a level. Weight in a distant band can pull a mark far out, and the centre too.", "The shares of the highest filled and the lowest empty state are means over any states that are degenerate with them. Those within 0.3 eV can differ, since a flatter band nearby can outweigh that state.", "The rest of the states lies in shells that aren't named, such as most elements' outer s, or in no orbital, as between the atoms.", "These states are calculated without spin–orbit coupling, which would split Br 4p.", "The remaining notes are on the crystal's structure and ground state.", "In a crystal of molecules, the gap in r²SCAN+rVV10 was typically 35 to 45% narrower than by G₀W₀ in our tests."], "caution": "Some of these results are doubtful; see the notes after them.", "values": {"filled_shells": {"C 2p": {"electrons_per_atom": 2.8, "centre_eV": -4.4, "lower_mark_eV": -8.5, "upper_mark_eV": -1.5}, "H 1s": {"electrons_per_atom": 0.7, "centre_eV": -4.61, "lower_mark_eV": -10.0, "upper_mark_eV": -1.9}, "O 2p": {"electrons_per_atom": 4.5, "centre_eV": -3.29, "lower_mark_eV": -7.2, "upper_mark_eV": -0.6}, "N 2p": {"electrons_per_atom": 3.5, "centre_eV": -5.32, "lower_mark_eV": -11.0, "upper_mark_eV": -0.5}, "Br 4p": {"electrons_per_atom": 5.1, "centre_eV": -1.19, "lower_mark_eV": -4.0, "upper_mark_eV": -0.3}}, "shares_within_0.3_eV_of_the_valence_band_top_percent": {"C 2p": 54, "Br 4p": 24, "O 2p": 14, "H 1s": 5, "N 2p": 2, "the rest": 1}, "shares_within_0.3_eV_of_the_conduction_band_bottom_percent": {"C 2p": 60, "O 2p": 16, "Br 4p": 13, "H 1s": 3, "N 2p": 2, "the rest": 6}, "shares_of_the_highest_filled_state_percent": {"C 2p": 57, "Br 4p": 27, "O 2p": 7, "H 1s": 5, "N 2p": 4, "the rest": 1}, "shares_of_the_lowest_empty_state_percent": {"C 2p": 60, "O 2p": 15, "Br 4p": 12, "H 1s": 4, "N 2p": 1, "the rest": 7}}, "structure": {"cell": {"a": 9.829, "b": 6.13, "c": 10.593, "beta": 93.26}, "sites": [["C", "2a", 0.0105, 0, 0.1231], ["C", "2a", 0.1411, 0.3247, 0.2153], ["C", "2a", 0.1407, 0.129, 0.1327], ["C", "2a", 0.1783, 0.8704, 0.4975], ["C", "2a", 0.1846, 0.6324, 0.4565], ["C", "2a", 0.2396, 0.487, 0.5649], ["C", "2a", 0.2438, 0.1009, 0.0566], ["C", "2a", 0.2396, 0.9481, 0.9491], ["C", "2a", 0.2666, 0.6138, 0.3377], ["C", "2a", 0.2823, 0.0503, 0.8282], ["C", "2a", 0.3755, 0.274, 0.3164], ["C", "2a", 0.4206, 0.634, 0.3611], ["H", "2a", 0.0399, 0.5089, 0.9714], ["H", "2a", 0.0608, 0.5615, 0.8103], ["H", "2a", 0.0298, 0.8275, 0.1439], ["H", "2a", 0.0812, 0.5797, 0.4281], ["H", "2a", 0.118, 0.8865, 0.5805], ["H", "2a", 0.1317, 0.9724, 0.422], ["H", "2a", 0.1429, 0.864, 0.9353], ["H", "2a", 0.1723, 0.4973, 0.6432], ["H", "2a", 0.2033, 0.1661, 0.7955], ["H", "2a", 0.2435, 0.3154, 0.5372], ["H", "2a", 0.2293, 0.7323, 0.2673], ["H", "2a", 0.2801, 0.9345, 0.5221], ["H", "2a", 0.2931, 0.9284, 0.7547], ["H", "2a", 0.3339, 0.2033, 0.067], ["H", "2a", 0.3414, 0.5365, 0.6012], ["H", "2a", 0.378, 0.1388, 0.8442], ["H", "2a", 0.4518, 0.716, 0.4489], ["H", "2a", 0.4678, 0.7116, 0.2824], ["O", "2a", 0.0376, 0.436, 0.2184], ["O", "2a", 0.3943, 0.0809, 0.3072], ["O", "2a", 0.4687, 0.4101, 0.3702], ["N", "2a", 0.2588, 0.3943, 0.2811], ["Br", "2a", 0.3695, 0.6999, 0.9947]], "relaxed_in": "r²SCAN+rVV10", "starting_structure": "a measured one from the Crystallography Open Database"}, "ground_state": {"method": "r²SCAN+rVV10", "program": "our DFT code", "energy_above_hull_meV_per_atom": 182, "magnetic_order": "none"}, "notes_on_the_results": {"notes": ["What a shell has below the lowest energy that is counted, as in the 2s bands of N, O and F, is left out, so its count can be short. That limit may run through a band here, so the marks and centres of H 1s and N 2p may depend on it.", "The remaining notes are on the crystal's structure and ground state.", "Its volume ends 6% smaller than in the measured structure from which it began. The calculation leaves out thermal and zero-point expansion."]}, "run_times": {"this_property": ["Our DFT code, r²SCAN+rVV10 single point with density of states (70 atoms, 36 k-points, 324-point k-mesh for the density of states): 3.9 min on 16 vCPUs (AMD EPYC)."]}}